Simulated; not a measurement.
{"formula": "DyCu4Al8", "space_group": "I4/mmm", "property": "phonon spectrum", "method": {"name": "harmonic phonons by finite displacements in r²SCAN", "program": "Our DFT code for the forces and phonopy 4.13 for the interpolation, with our own scripts for the force constants and sums", "known_error": "In our tests on crystals that r²SCAN makes metals without moments, the entropy at 298 K was typically 2% from the measured one and at worst 13% too low (13 crystals), the highest optical frequency at Γ, without any longitudinal shift, typically 4% and at worst 14% (14), and the zone's boundary wasn't tested."}, "notes": ["The force constants are from frozen waves at 8 distinct wavevectors, on a superlattice that is at least 17 Å across.", "The electrons are smeared by 0.15 eV, which weakens any anomaly that comes from the Fermi surface.", "The sums over the modes are given whether or not the crystal survives to each temperature, and leave out anharmonicity, thermal expansion and the electrons' part.", "The sums also lack the part of the 4f electrons that are held in the core.", "The k-points can move a metal's low modes far: in our tests a denser mesh raised one by half in one metal, and made a large imaginary one real in another.", "An instability that the Fermi surface causes between the calculated wavevectors could be missed, as could a weak one to a uniform strain.", "The Debye temperature is that of a Debye spectrum with the same mean frequency, and can lie far from the usual one, which rests on the sound waves.", "The dispersion's lines are in the reciprocal axes of the conventional cell, and run from Γ up to the wave that doubles the primitive cell. A point with * is interpolated, which is least sure for the lowest branches, and can make a real mode imaginary.", "Wavevectors q are in the reciprocal axes of the conventional cell. After ≡ comes the shortest equivalent one.", "Our tests of these vibrations against measurement had no crystal with a partly filled 4f shell in the core.", "The remaining notes are on the crystal's structure and ground state.", "Dy is calculated as trivalent, with its 4f electrons held in the core, so their moment and levels are left out. Its PAW file is pslibrary's, regenerated with an added f projector that was set by agreement with VASP."], "structure": {"cell": {"a": 8.735, "c": 5.089}, "sites": [["Dy", "2a", 0, 0, 0], ["Cu", "8f", 0.25, 0.25, 0.25], ["Al", "8i", 0.3482, 0, 0], ["Al", "8j", 0.281, 0.5, 0]], "relaxed_in": "r²SCAN", "starting_structure": "a calculated one from the Materials Project"}, "values": {"has_imaginary_modes": false, "highest_frequency_cm-1": 390, "optical_frequencies_at_gamma_cm-1": [88, 110, 123, 123, 133, 142, 143, 144, 144, 160, 162, 162, 177, 177, 193, 200, 200, 217, 217, 235, 248, 248, 255, 296, 298, 300, 300, 313, 313, 314, 319, 340, 355, 358, 358, 390], "frequencies_at_zone_boundary_cm-1": {"q = (1/2, 1/2, 0)": [74, 85, 87, 98, 108, 111, 129, 130, 130, 136, 141, 143, 144, 158, 164, 177, 187, 187, 206, 217, 227, 231, 233, 237, 248, 256, 264, 289, 296, 308, 309, 315, 322, 326, 343, 347, 357, 363, 383], "q = (0, 0, 1) ≡ (1, 0, 0)": [96, 96, 101, 101, 102, 108, 119, 132, 132, 135, 135, 146, 156, 164, 178, 188, 188, 189, 189, 202, 215, 233, 242, 242, 242, 258, 282, 293, 293, 305, 316, 317, 317, 329, 342, 342, 344, 348, 387], "q = (1/2, 0, 1/2)": [97, 103, 108, 109, 114, 116, 125, 130, 132, 132, 132, 158, 164, 168, 169, 186, 187, 196, 209, 223, 223, 223, 230, 248, 252, 255, 266, 276, 284, 293, 298, 301, 308, 326, 345, 358, 359, 361, 386]}, "dispersion_cm-1": {"(ζ, 0, 0)": {"ζ = 0": [0, 0, 0, 88, 110, 123, 123, 133, 142, 143, 144, 144, 160, 162, 162, 177, 177, 193, 200, 200, 217, 217, 235, 248, 248, 255, 296, 298, 300, 300, 313, 313, 314, 319, 340, 355, 358, 358, 390], "ζ = 1/2*": [62, 67, 93, 101, 108, 120, 125, 125, 132, 139, 140, 140, 148, 165, 169, 178, 180, 191, 195, 212, 216, 238, 242, 244, 247, 252, 259, 299, 301, 307, 313, 315, 317, 324, 339, 351, 356, 358, 386], "ζ = 1": [96, 96, 101, 101, 102, 108, 119, 132, 132, 135, 135, 146, 156, 164, 178, 188, 188, 189, 189, 202, 215, 233, 242, 242, 242, 258, 282, 293, 293, 305, 316, 317, 317, 329, 342, 342, 344, 348, 387]}, "(ζ, ζ, 0)": {"ζ = 0": [0, 0, 0, 88, 110, 123, 123, 133, 142, 143, 144, 144, 160, 162, 162, 177, 177, 193, 200, 200, 217, 217, 235, 248, 248, 255, 296, 298, 300, 300, 313, 313, 314, 319, 340, 355, 358, 358, 390], "ζ = 1/4*": [45, 50, 80, 90, 109, 120, 123, 131, 134, 139, 143, 144, 146, 163, 165, 177, 178, 192, 206, 207, 217, 226, 241, 244, 246, 253, 275, 292, 299, 310, 310, 315, 317, 321, 343, 351, 357, 362, 387], "ζ = 1/2": [74, 85, 87, 98, 108, 111, 129, 130, 130, 136, 141, 143, 144, 158, 164, 177, 187, 187, 206, 217, 227, 231, 233, 237, 248, 256, 264, 289, 296, 308, 309, 315, 322, 326, 343, 347, 357, 363, 383]}, "(0, 0, ζ)": {"ζ = 0": [0, 0, 0, 88, 110, 123, 123, 133, 142, 143, 144, 144, 160, 162, 162, 177, 177, 193, 200, 200, 217, 217, 235, 248, 248, 255, 296, 298, 300, 300, 313, 313, 314, 319, 340, 355, 358, 358, 390], "ζ = 1/2*": [89, 89, 106, 114, 117, 117, 127, 129, 134, 134, 136, 162, 164, 164, 179, 182, 182, 185, 213, 222, 222, 232, 232, 239, 241, 259, 275, 275, 297, 297, 304, 304, 305, 306, 349, 353, 353, 358, 389], "ζ = 1": [96, 96, 101, 101, 102, 108, 119, 132, 132, 135, 135, 146, 156, 164, 178, 188, 188, 189, 189, 202, 215, 233, 242, 242, 242, 258, 282, 293, 293, 305, 316, 317, 317, 329, 342, 342, 344, 348, 387]}}, "density_of_states": {"bin_width_cm-1": 20, "percent_of_modes": [0, 0, 0, 1, 4, 9, 12, 7, 4, 8, 6, 6, 8, 3, 7, 9, 2, 9, 2, 3]}, "mean_frequency_cm-1": 218, "mean_frequency_by_element_cm-1": {"Dy": 111, "Cu": 153, "Al": 264}, "debye_temperature_of_the_mean_frequency_K": 418, "widest_gap_cm-1": 18, "branch_groups": [{"branches": 38, "range_cm-1": [0, 365], "kinetic_energy_percent": {"Al": 61, "Cu": 31}}, {"branches": 1, "range_cm-1": [383, 390], "kinetic_energy_percent": {"Al": 94}}], "zero_point_energy_meV_per_atom": 40.5, "vibrational_free_energy_meV_per_atom": {"50 K": 40, "100 K": 38, "200 K": 24, "298 K": 1, "600 K": -113, "1000 K": -322}, "vibrational_entropy_J_per_K_mol_atoms": {"50 K": 1.6, "100 K": 7.2, "200 K": 18.7, "298 K": 27.3, "600 K": 43.8, "1000 K": 56.3}, "isochoric_heat_capacity_J_per_K_mol_atoms": {"50 K": 4.3, "100 K": 12.4, "200 K": 20.1, "298 K": 22.5, "600 K": 24.3, "1000 K": 24.7}, "isochoric_specific_heat_at_298_K_J_per_g_K": 0.463, "mean_on_site_force_constant_N_per_m": {"Dy": 131, "Cu": 98, "Al": 119}, "rms_displacement_along_one_axis_at_298_K_Å": {"Dy": 0.068, "Cu": 0.083, "Al": 0.08}, "rms_displacement_along_one_axis_at_0_K_Å": {"Dy": 0.032, "Cu": 0.044, "Al": 0.052}, "rms_displacement_by_axis_at_298_K_Å": {"Dy": {"c": 0.07, "perpendicular to c": 0.067}, "Cu": {"c": 0.077, "perpendicular to c": 0.086}, "Al": {"c": 0.085, "perpendicular to c": 0.076}}}, "ground_state": {"method": "r²SCAN", "program": "our DFT code", "energy_above_hull_meV_per_atom": 0, "magnetic_order_without_4f_moments": "none"}, "notes_on_the_results": {"notes": ["The zone's boundary is listed only where a wave doubles the cell. The softest mode there has 44% of its kinetic energy on Dy, 37% on Cu and 18% on Al, and moves the atoms mostly along c."]}, "run_times": {"this_property": ["Our DFT code, r²SCAN single point (13 atoms, 648 k-points): 42 s on 4 vCPUs (Intel Xeon).", "Our DFT code, r²SCAN single point, 62 runs: from 27 s (13 atoms, 648 k-points) to 10 min (78 atoms, 108 k-points) on 16 vCPUs, summing to 4.0 h.", "phonopy, phonon spectrum and thermal properties from given force constants (13 atoms): 1 s on 4 vCPUs (AMD EPYC).", "phonopy, phonon density of states from given force constants (13 atoms): 1 s on 4 vCPUs (AMD EPYC).", "phonopy, phonon dispersion from given force constants (13 atoms): 1 s on 4 vCPUs (AMD EPYC).", "Together these used 64 vCPU-hours."]}}